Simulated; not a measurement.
{"formula": "C", "space_group": "Fd-3m", "property": "relaxed structure and ground state", "method": {"name": "PBEsol", "program": "dft", "in_general": "The crystal is relaxed with density functional theory in a plane-wave PAW code, using PBEsol, a GGA functional, with spin. DFT starts from a learned potential's guess (PET-MAD or PET-OMat) where that lies near the starting structure, and from the starting structure too where the guess goes far. A few collinear magnetic orders are tried wherever a moment survives, and the relaxation keeps the starting symmetry unless such an order lowers it. All this is at 0 K, for perfectly ordered crystals, without zero-point energy, spin–orbit coupling, a Hubbard U or long-range dispersion forces."}, "values": {"volume_Å3_per_atom": 5.61, "density_g_per_cm3": 3.55, "formation_energy_eV_per_atom": 0.023, "band_gap_eV": 4.04, "least_direct_gap_eV": 5.57, "magnetic_order": "none"}, "structure": {"origin_choice": 2, "cell": {"a": 3.554}, "sites": [["C", "8a", 0.125, 0.125, 0.125]], "relaxed_in": "PBEsol", "starting_structure": "a measured one from the Crystallography Open Database", "before_relaxation": {"space_group": "Fd-3m", "origin_choice": 2, "cell": {"a": 3.567}, "sites": [["C", "8a", 0.125, 0.125, 0.125]]}}, "measured": ["Measured at 293 K: a = 3.567 Å (Houben et al., Journal of Applied Crystallography, 2023; COD 2300702). The relaxed volume is 1.1% smaller."], "notes_on_the_results": {"notes": ["Relaxed C: space group Fd-3m, 2 atoms in the primitive cell, 5.61 Å³ per atom, 3.55 g/cm³", "Neighbours: C has 4 C at 1.54 Å.", "Formation energy: 0.023 eV per atom, from graphite (space group P6_3/mmc).", "Magnetism: no moments survive from a start with parallel spins.", "Band gap (PBEsol): 4.04 eV, indirect, from Γ to a point near k = (0.74, 0, 0). The least direct gap is 5.57 eV, at Γ. Here k is in the reciprocal axes of the conventional cell."]}, "run_times": {"this_calculation": ["PBEsol single point, 2 runs (2 atoms): 1 s (9×9×9 k-mesh, spin-polarised) and 1 s (15×15×15 k-mesh) on 4 vCPUs (Intel Xeon).", "PBEsol relaxation (2 atoms, 9×9×9 k-mesh, 4 steps): 1 s on 4 vCPUs (Intel Xeon).", "PBEsol single point with band energies, 2 runs (2 atoms, 9×9×9 k-mesh): 1 s (bands at 8 k-points) and 2 s (bands at 146 k-points) on 4 vCPUs (Intel Xeon).", "Together these used 24 vCPU-seconds."]}}